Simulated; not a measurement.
{"formula": "MnGeOSe", "space_group": "P4/nmm", "property": "refractive index and optical absorption", "method": {"name": "r²SCAN+rVV10 by independent particles, moved to HSE06's gap, without excitons, local fields, phonons or spin–orbit coupling", "program": "dft", "known_error": "We have no test on magnets, and in our tests on 54 other crystals with direct gaps over 1.2 eV, it missed the refractive index measured below the gap by 3% on average."}, "notes": ["In a magnet one shift for all transitions is crude, and those within an ion's own shell, which colour many such crystals, are missing. Its magnetic order, with its orbitals, has less symmetry than the given structure, and so adds to any difference between polarisations. Domains, or warmth, would average that part out. Local fields would lower the index and the absorption most for light polarised perpendicular to its layers. In our tests on four layered semiconductors, that index less the one within the layers was 0.2 to 0.6 too high, so a large birefringence may be half the real one, and a small one many times too small or of the wrong sign.", "The onsets share the error of HSE06's gap. In our tests on 44 magnetic insulators of 3d metals, HSE06 missed the measured gap, mostly an edge of absorption, by 0.7 eV on average, and was usually too wide.", "The remaining notes are on the crystal's structure and ground state.", "Without a U, the gap in r²SCAN+rVV10 of a compound with moments on an open d shell can be several times too narrow.", "r²SCAN+rVV10 can choose the wrong magnetic order, or give one to a crystal that really has none."], "caution": "Some of these results are doubtful; see the notes after them.", "values": {"refractive_index_at_long_wavelengths": 2.93, "electronic_permittivity": 8.58, "refractive_index_at_589_nm": 3.32, "refractive_index_at_589_nm_by_polarisation": {"across c": 3.34, "along c": 3.33}, "birefringence_at_long_wavelengths": 0.196, "birefringence_at_589_nm": 0.258, "abbe_number": null, "onset_of_direct_absorption_at_1_per_μm_eV": 1.49, "onset_above_band_gap_eV": 0.12, "onset_of_direct_absorption_at_10_per_μm_eV": 1.9, "direct_absorption_at_589_nm_per_μm": 12, "efficiency_of_an_ideal_solar_cell_0.5_μm_thick_by_direct_absorption_percent": 28.8}, "structure": {"origin_choice": 2, "cell": {"a": 5.068, "c": 6.563}, "sites": [["Mn", "2c", 0.25, 0.25, 0.1238], ["Ge", "2c", 0.25, 0.25, 0.6788], ["O", "2c", 0.25, 0.25, 0.4208], ["Se", "2a", 0.75, 0.25, 0]], "relaxed_in": "r²SCAN+rVV10", "starting_structure": "a calculated one from the Open Quantum Materials Database"}, "ground_state": {"method": "r²SCAN+rVV10", "program": "dft", "energy_above_hull_meV_per_atom": 444, "magnetic_order": "antiferromagnetic"}, "notes_on_the_results": {"notes": ["Every transition is moved up by 0.59 eV, which makes the least direct gap 1.48 eV, as in HSE06. The band gap in HSE06 is 1.37 eV, and without phonons nothing is absorbed between the two.", "The transition across r²SCAN+rVV10's least direct gap is allowed: its Kane energy 2|p|²/m is 3.25 eV, as a mean over polarisations (4.9 across c and 0.00 along c). That is summed over the 2 transitions within about 0.03 eV of the lowest.", "Some polarisation reaches 1 per μm at 1.48 eV, and at 2.01 eV all of them do, a spread of 0.53 eV. By axis, it is first reached at 1.48 eV across c and 2.01 eV along c.", "Up to 8 eV, the mean ε₂, smoothed, has a peak of 11 at 4.2 eV.", "Light of 589 nm lies above the direct gap, so the index there is the real part of a complex one, which we haven't tested and which can change fast with the wavelength. The mean index rises by 0.0611 from 656 to 486 nm, for an Abbe number of 38.0, which doesn't count, since the crystal absorbs at or near those wavelengths.", "Sunlight (AM1.5G) offers 34.0 mA/cm² above the band gap of 1.37 eV, of which a film 500 nm thick on a mirror, with no reflection at its front, absorbs 29.2 by direct transitions. With only the radiative loss of a perfect absorber with that gap, a film's efficiency would be 28.8%.", "The order of its spins splits polarisations that the given structure makes alike, so the spread of the onsets is unsure, and the birefringence may owe something to that order.", "The remaining notes are on the crystal's structure and ground state.", "Another structure of this formula, one from OQMD in space group Pca2_1, lies 267 meV per atom below the crystal.", "In its magnetic order, a distortion strains the crystal by up to 0.2%, which is averaged out in the structure that is given."]}, "run_times": {"this_property": ["HSE06 single point with band energies (16 atoms, 36 k-points, bands at 6 k-points, spin-polarised): 54 s on 16 vCPUs (AMD EPYC).", "r²SCAN+rVV10 single point with independent-particle optics, 2 runs (16 atoms, 108 k-points, spin-polarised): 41 s (1 k-point for the optics, 43 empty bands) and 9.5 min (85 empty bands) on 16 vCPUs (AMD EPYC).", "Together these used 3.0 vCPU-hours."]}}